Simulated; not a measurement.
{"material": "SrHf₀.₂₅Ti₀.₇₅O₃/PbZr₀.₂₅Ti₀.₇₅O₃ on DyScO₃(001)", "family": "junctions of perovskite oxides", "design": {"substrate": "DyScO3", "face": "001", "first": "SrHf0.25Ti0.75O3", "second": "PbZr0.25Ti0.75O3"}, "junction": "SrHf₀.₂₅Ti₀.₇₅O₃/PbZr₀.₂₅Ti₀.₇₅O₃ on DyScO₃(001)", "structure": "perovskite", "substrate": "DyScO₃", "face": "(001)", "method": {"program": "dft", "version": "0.2.0 for most permittivities and relaxations of superlattices", "settings": "PAW at 520 eV. Each layer is relaxed in r²SCAN as a strained bulk crystal. Its band edges are those of a dielectric-dependent hybrid, which is PBE0 with its share of exact exchange set once to the inverse of the layer's electronic permittivity in r²SCAN. r²SCAN adds the shifts from a finer k-mesh and from spin–orbit coupling. The potentials at the atoms of an r²SCAN superlattice line up the two layers, whose middles are held while the interfaces relax, and the barriers are the mean of its two interfaces'."}, "check_against_measurements": {"summary": "The barrier for holes was compared with five measured junctions (Schafranek et al., 2011; Treske et al., 2015; Baniecki et al., 2017; Kim et al., 2019; Hoffmann et al., 2026), which are too few for a verdict. Two of the five are photoemission values that their authors think 0.3 and 0.4 eV too small, and two more junctions were left out since laboratories disagree. Its mean error was 0.58 eV in a value, more than the measured values' mean size of 0.34 eV, and 0.43 eV in a change between two junctions, which beats predicting no change (0.73 eV) only through one of the five. Two barriers calculated as 1.1 eV were measured as 0.16 and 0.30 eV, and one calculated as −0.54 eV as 0.15 eV. HSE06, which hadn't been chosen beforehand, did better on the same five, with 0.37 eV in a value and 0.16 eV in a change. The barrier for electrons did worse than predicting no change, with a mean error of 1.2 eV on six junctions, whose values were derived from valence offsets and gaps, or from tunnelling fits that their authors call underestimates (Kim et al., 2017 and 2019; Cho et al., 2021). Alloys and the gaps are unchecked.", "properties": {"barrier for holes": {"bar": "missed, with too few cases, an error in a change of 0.43 eV, against a bar of 0.35 and 0.73 for predicting no change, and an error in a value of 0.58 eV, against a bar of 0.17", "least_change_taken_as_resolved": "0.75 eV"}}, "failed": {"barrier for electrons": "an error in a change of 0.83 eV, against a bar of 0.13 and 0.27 for predicting no change"}}, "warnings": "An alloy is one small ordered cell, the interfaces are undoped, and the atoms don't vibrate. Whether a layer could be grown, or would relax its strain, separate or take another structure, is untested. Each bulk layer keeps a centre of inversion, so a ferroelectric is calculated unpolarised. The superlattice's free planes can polarise. In five junctions with a titanate, barring their moves in the plane changed the r²SCAN line-up by up to 0.05 eV. Relaxed in the DFT code's r²SCAN, eleven alloys' lattice constants lay from 0.1% below to 0.8% above the interpolated ones, so an alloy's strains can be out by that much. Two B cations in equal amounts are in rock-salt order, whose gap may be far from a random alloy's. The layers share an AO plane at one interface and a BO₂ plane at the other, and the barriers are the mean of the two. Those planes leave no charge even where the cations' valences differ, so any electron gas is left out.", "definitions": "The barrier for electrons is the second layer's conduction edge less the first's, and that for holes is the first's valence edge less the second's. Of the four methods, the last is the result, and the only one that the check against measurements speaks of. The substrate only sets the lattice in the plane. Strain is positive under tension, against a lattice that in an alloy is interpolated linearly between calculated ones.", "barriers_from_the_first_layer_into_the_second_eV": {"r²SCAN": {"electrons": 0.077, "holes": -0.661}, "HSE06": {"electrons": 0.089, "holes": -0.947}, "dielectric-dependent hybrid": {"electrons": -0.085, "holes": -1.116}, "that hybrid with spin–orbit coupling": {"electrons": -0.112, "holes": -1.103}}, "calculated_alignment": "straddling (type I)", "layers": [{"material": "SrHf₀.₂₅Ti₀.₇₅O₃", "is_an_ordered_model_of_an_alloy": true, "strains_along_the_cell_vectors_in_the_plane_percent": [-0.38, -0.38], "principal_strains_in_the_plane_percent": [-0.38, -0.38], "strain_along_the_growth_percent": 0.82, "mean_bonds_A": {"Hf–O": 2.057, "Ti–O": 1.965}, "mean_B_O_B_angles_degrees": {"in the plane": 166.5, "across the plane": 180.0}, "electronic_permittivity_r2scan": 5.19, "share_of_exact_exchange": 0.193, "orbitals_of_the_edges_r2scan": {"valence": {"O 2p": 0.996}, "conduction": {"Ti 3d": 0.998}}, "gap_eV": {"r²SCAN": 2.39, "HSE06": 3.482, "dielectric-dependent hybrid": 3.701, "that hybrid with spin–orbit coupling": 3.694}, "structure_before_relaxing_A": {"symbols": ["O", "O", "O", "O", "O", "O", "O", "O", "O", "O", "O", "O", "Hf", "Ti", "Ti", "Ti", "Sr", "Sr", "Sr", "Sr"], "cell": [[5.567, 0.0, 0.0], [0.0, 5.567, 0.0], [0.0, 0.0, 7.919871]], "positions": [[1.252575, 1.530925, -0.198012], [4.036075, 1.252575, 0.198012], [1.530925, 4.314425, -0.198012], [4.314425, 4.036075, 0.198012], [0.278328, 0.0, 1.979968], [2.505172, 2.7835, 1.979968], [1.252575, 1.530925, 4.157948], [4.036075, 1.252575, 3.761923], [1.530925, 4.314425, 4.157948], [4.314425, 4.036075, 3.761923], [-0.278328, 0.0, 5.939904], [3.061828, 2.7835, 5.939904], [0.0, 0.0, 0.0], [2.7835, 2.7835, 0.0], [0.0, 0.0, 3.959936], [2.7835, 2.7835, 3.959936], [2.7835, 0.0, 1.979968], [0.0, 2.7835, 1.979968], [2.7835, 0.0, 5.939904], [0.0, 2.7835, 5.939904]]}, "structure_after_relaxing_A": {"symbols": ["O", "O", "O", "O", "O", "O", "O", "O", "O", "O", "O", "O", "Hf", "Ti", "Ti", "Ti", "Sr", "Sr", "Sr", "Sr"], "cell": [[5.567, 0.0, 0.0], [0.0, 5.567, 0.0], [-4.5e-05, 1.4e-05, 7.96678]], "positions": [[1.175709, 1.689107, 7.967375], [3.877887, 1.175741, -2e-05], [1.689068, 4.391272, 7.9668], [4.391246, 3.877907, -0.000595], [-0.000501, -0.000439, 2.053673], [2.783952, 2.78384, 2.010684], [1.466409, 1.318405, 3.982805], [4.24858, 1.466446, 3.983438], [1.318375, 4.100568, 3.983342], [4.100546, 4.248609, 3.983976], [5.567455, 0.000453, 5.913107], [2.783002, 2.783174, 5.956096], [0.0, 0.0, 0.0], [2.7835, 2.7835, 0.0], [-2.3e-05, 7e-06, 3.98339], [2.783477, 2.783507, 3.98339], [2.783505, -2.7e-05, 2.0602], [-0.000141, 2.783567, 2.060209], [2.78345, 4.1e-05, 5.906581], [9.6e-05, 2.783447, 5.906571]]}}, {"material": "PbZr₀.₂₅Ti₀.₇₅O₃", "is_an_ordered_model_of_an_alloy": true, "strains_along_the_cell_vectors_in_the_plane_percent": [-1.21, -1.21], "principal_strains_in_the_plane_percent": [-1.21, -1.21], "strain_along_the_growth_percent": 1.47, "mean_bonds_A": {"Zr–O": 2.079, "Ti–O": 1.973}, "mean_B_O_B_angles_degrees": {"in the plane": 166.2, "across the plane": 175.3}, "electronic_permittivity_r2scan": 7.15, "share_of_exact_exchange": 0.14, "orbitals_of_the_edges_r2scan": {"valence": {"O 2p": 0.746, "Pb 6s": 0.25}, "conduction": {"Ti 3d": 0.999}}, "gap_eV": {"r²SCAN": 1.806, "HSE06": 2.623, "dielectric-dependent hybrid": 2.5, "that hybrid with spin–orbit coupling": 2.479}, "structure_before_relaxing_A": {"symbols": ["O", "O", "O", "O", "O", "O", "O", "O", "O", "O", "O", "O", "Zr", "Ti", "Ti", "Ti", "Pb", "Pb", "Pb", "Pb"], "cell": [[5.567, 0.0, 0.0], [0.0, 5.567, 0.0], [0.0, 0.0, 8.027262]], "positions": [[1.252575, 1.530925, -0.200684], [4.036075, 1.252575, 0.200684], [1.530925, 4.314425, -0.200684], [4.314425, 4.036075, 0.200684], [0.278347, 0.0, 2.006816], [2.505153, 2.7835, 2.006816], [1.252575, 1.530925, 4.214315], [4.036075, 1.252575, 3.812947], [1.530925, 4.314425, 4.214315], [4.314425, 4.036075, 3.812947], [-0.278347, 0.0, 6.020447], [3.061847, 2.7835, 6.020447], [0.0, 0.0, 0.0], [2.7835, 2.7835, 0.0], [0.0, 0.0, 4.013631], [2.7835, 2.7835, 4.013631], [2.7835, 0.0, 2.006816], [0.0, 2.7835, 2.006816], [2.7835, 0.0, 6.020447], [0.0, 2.7835, 6.020447]]}, "structure_after_relaxing_A": {"symbols": ["O", "O", "O", "O", "O", "O", "O", "O", "O", "O", "O", "O", "Zr", "Ti", "Ti", "Ti", "Pb", "Pb", "Pb", "Pb"], "cell": [[5.567, 0.0, 0.0], [0.0, 5.567, 0.0], [0.004665, -0.01824, 8.086519]], "positions": [[1.176573, 1.690259, 8.042914], [3.858409, 1.171972, 0.052314], [1.713257, 4.376788, 8.034205], [4.395093, 3.858501, 0.043605], [0.081477, -0.018593, 2.091232], [2.702063, 2.796088, 2.039409], [1.454952, 1.324245, 4.083167], [4.235883, 1.443337, 3.986817], [1.335782, 4.105423, 4.099702], [4.116713, 4.224515, 4.003352], [5.490188, 0.000353, 5.995286], [2.869602, 2.752672, 6.04711], [-0.0, -0.0, 0.0], [2.7835, 2.7835, 0.0], [0.002333, -0.00912, 4.043259], [2.785833, 2.77438, 4.043259], [2.776271, -0.018228, 2.088953], [0.030356, 2.777545, 2.08786], [2.795395, -1.2e-05, 5.997566], [-0.025691, 2.771215, 5.998658]]}}], "superlattice": {"thicknesses_A": {"PbZr₀.₂₅Ti₀.₇₅O₃": 22.2, "SrHf₀.₂₅Ti₀.₇₅O₃": 25.9}, "atoms_held": [1, 3, 6, 8, 11, 14, 17, 20, 23, 26, 29, 31, 34, 36, 39, 42, 45, 48, 51, 53, 56, 59, 63, 66, 70, 73, 76, 79, 82, 85, 89, 92, 95, 98, 102, 105, 108, 111, 115, 118], "structure_before_relaxing_A": {"symbols": ["O", "O", "O", "O", "O", "O", "O", "O", "O", "O", "O", "O", "O", "O", "O", "O", "O", "O", "O", "O", "O", "O", "O", "O", "O", "O", "O", "O", "O", "O", "O", "O", "O", "Zr", "Zr", "Zr", "Ti", "Ti", "Ti", "Ti", "Ti", "Ti", "Ti", "Ti", "Pb", "Pb", "Pb", "Pb", "Pb", "Pb", "Pb", "Pb", "Pb", "Pb", "Pb", "O", "O", "O", "O", "O", "O", "O", "O", "O", "O", "O", "O", "O", "O", "O", "O", "O", "O", "O", "O", "O", "O", "O", "O", "O", "O", "O", "O", "O", "O", "O", "O", "O", "O", "O", "O", "O", "O", "O", "Hf", "Hf", "Hf", "Ti", "Ti", "Ti", "Ti", "Ti", "Ti", "Ti", "Ti", "Ti", "Ti", "Sr", "Sr", "Sr", "Sr", "Sr", "Sr", "Sr", "Sr", "Sr", "Sr", "Sr", "Sr", "Sr"], "cell": [[5.567, 0.0, 0.0], [0.0, 5.567, 0.0], [0.012682, -0.050114, 48.129962]], "positions": [[1.18459, 1.658384, 48.086357], [1.176573, 1.690259, 8.042914], [1.181238, 1.672019, 16.129433], [3.863074, 1.153732, 8.138833], [3.867739, 1.135492, 16.225352], [1.721274, 4.344914, 48.077648], [1.713257, 4.376788, 8.034205], [1.717922, 4.358548, 16.120724], [4.399758, 3.840261, 8.130124], [4.404423, 3.822021, 16.216643], [0.081477, 5.548407, 2.091232], [0.086142, 5.530167, 10.177751], [0.090807, 5.511927, 18.26427], [2.702063, 2.796088, 2.039409], [2.706728, 2.777848, 10.125928], [2.711393, 2.759608, 18.212447], [1.454952, 1.324245, 4.083167], [1.459617, 1.306005, 12.169686], [1.464282, 1.287765, 20.256205], [4.235883, 1.443337, 3.986817], [4.240548, 1.425097, 12.073336], [4.245213, 1.406857, 20.159855], [1.335782, 4.105423, 4.099702], [1.340447, 4.087183, 12.186221], [1.345112, 4.068943, 20.27274], [4.116713, 4.224515, 4.003352], [4.121378, 4.206275, 12.089871], [4.126043, 4.188035, 20.17639], [5.490188, 0.000353, 5.995286], [5.494853, 5.549113, 14.081805], [2.869602, 2.752672, 6.04711], [2.874267, 2.734432, 14.133629], [2.878932, 2.716192, 22.220148], [-0.0, 0.0, 0.0], [0.004665, 5.54876, 8.086519], [0.00933, 5.53052, 16.173038], [2.788165, 2.76526, 8.086519], [2.79283, 2.74702, 16.173038], [0.002333, 5.55788, 4.043259], [0.006998, 5.53964, 12.129778], [0.011663, 5.5214, 20.216297], [2.785833, 2.77438, 4.043259], [2.790498, 2.75614, 12.129778], [2.795163, 2.7379, 20.216297], [2.776271, 5.548772, 2.088953], [2.780936, 5.530532, 10.175472], [2.785601, 5.512292, 18.261991], [0.030356, 2.777545, 2.08786], [0.035021, 2.759305, 10.174379], [0.039686, 2.741065, 18.260898], [2.795395, -1.2e-05, 5.997566], [2.80006, 5.548748, 14.084085], [5.541309, 2.771215, 5.998658], [5.545974, 2.752975, 14.085177], [5.550639, 2.734735, 22.171696], [1.188572, 1.638937, 24.230217], [1.188527, 1.638951, 32.196997], [1.188482, 1.638965, 40.163777], [3.890705, 1.125585, 24.229602], [3.89066, 1.125599, 32.196382], [3.890615, 1.125613, 40.163162], [3.89057, 1.125627, 48.129942], [1.701931, 4.341102, 24.229642], [1.701886, 4.341116, 32.196422], [1.701841, 4.34113, 40.163202], [4.404064, 3.827751, 24.229027], [4.404019, 3.827765, 32.195807], [4.403974, 3.827779, 40.162587], [4.403929, 3.827793, 48.129367], [0.012317, 5.516405, 26.283295], [0.012272, 5.516419, 34.250075], [0.012227, 5.516433, 42.216855], [2.79677, 2.733684, 26.240306], [2.796725, 2.733698, 34.207086], [2.79668, 2.733712, 42.173866], [1.479227, 1.268249, 28.212427], [1.479182, 1.268263, 36.179207], [1.479137, 1.268277, 44.145987], [4.261398, 1.41629, 28.21306], [4.261353, 1.416304, 36.17984], [4.261308, 1.416318, 44.14662], [1.331193, 4.050412, 28.212964], [1.331148, 4.050426, 36.179744], [1.331103, 4.05044, 44.146524], [4.113364, 4.198453, 28.213598], [4.113319, 4.198467, 36.180378], [4.113274, 4.198481, 44.147158], [0.013318, 5.517283, 22.175949], [0.013273, 5.517297, 30.142729], [0.013228, 5.517311, 38.109509], [0.013183, 5.517325, 46.076289], [2.79582, 2.733018, 30.185718], [2.795775, 2.733032, 38.152498], [2.79573, 2.733046, 46.119278], [0.012818, 5.516844, 24.229622], [0.012773, 5.516858, 32.196402], [0.012728, 5.516872, 40.163182], [2.796318, 2.733344, 24.229622], [2.796273, 2.733358, 32.196402], [2.796228, 2.733372, 40.163182], [2.7835, 2.7835, -0.0], [0.012795, 5.516851, 28.213012], [0.01275, 5.516865, 36.179792], [0.012705, 5.516879, 44.146572], [2.796295, 2.733351, 28.213012], [2.79625, 2.733365, 36.179792], [2.796205, 2.733379, 44.146572], [2.796323, 5.516817, 26.289822], [2.796278, 5.516831, 34.256602], [2.796233, 5.516845, 42.223382], [0.012677, 2.733411, 26.289831], [0.012632, 2.733425, 34.256611], [0.012587, 2.733439, 42.223391], [2.796313, 5.516871, 22.169423], [2.796268, 5.516885, 30.136203], [2.796223, 5.516899, 38.102983], [2.796178, 5.516913, 46.069763], [0.012914, 2.733291, 30.136193], [0.012869, 2.733305, 38.102973], [0.012824, 2.733319, 46.069753]]}, "structure_after_relaxing_A": {"symbols": ["O", "O", "O", "O", "O", "O", "O", "O", "O", "O", "O", "O", "O", "O", "O", "O", "O", "O", "O", "O", "O", "O", "O", "O", "O", "O", "O", "O", "O", "O", "O", "O", "O", "Zr", "Zr", "Zr", "Ti", "Ti", "Ti", "Ti", "Ti", "Ti", "Ti", "Ti", "Pb", "Pb", "Pb", "Pb", "Pb", "Pb", "Pb", "Pb", "Pb", "Pb", "Pb", "O", "O", "O", "O", "O", "O", "O", "O", "O", "O", "O", "O", "O", "O", "O", "O", "O", "O", "O", "O", "O", "O", "O", "O", "O", "O", "O", "O", "O", "O", "O", "O", "O", "O", "O", "O", "O", "O", "O", "Hf", "Hf", "Hf", "Ti", "Ti", "Ti", "Ti", "Ti", "Ti", "Ti", "Ti", "Ti", "Ti", "Sr", "Sr", "Sr", "Sr", "Sr", "Sr", "Sr", "Sr", "Sr", "Sr", "Sr", "Sr", "Sr"], "cell": [[5.567, 0.0, 0.0], [0.0, 5.567, 0.0], [0.012682, -0.050114, 48.129962]], "positions": [[1.169568, 1.670032, 48.080297], [1.176573, 1.690259, 8.042914], [1.21821, 1.655573, 16.130107], [3.863074, 1.153732, 8.138833], [3.906326, 1.164139, 16.228853], [1.70536, 4.349541, 48.080612], [1.713257, 4.376788, 8.034205], [1.739628, 4.369093, 16.125745], [4.399758, 3.840261, 8.130124], [4.426762, 3.822435, 16.179725], [0.051101, 5.676699, 2.093269], [0.086142, 5.530167, 10.177751], [0.136836, 5.482973, 18.268126], [2.71863, 2.867648, 2.036145], [2.706728, 2.777848, 10.125928], [2.852237, 2.805877, 18.215012], [1.389318, 1.468643, 4.063927], [1.459617, 1.306005, 12.169686], [1.502446, 1.297963, 20.260086], [4.208637, 1.472414, 4.019492], [4.240548, 1.425097, 12.073336], [4.262736, 1.364436, 20.209075], [1.403033, 4.245822, 4.057651], [1.340447, 4.087183, 12.186221], [1.457957, 4.125224, 20.275077], [4.155039, 4.256657, 4.010844], [4.121378, 4.206275, 12.089871], [4.222599, 4.150427, 20.231312], [5.537038, 0.085756, 5.992131], [5.494853, 5.549113, 14.081805], [2.820223, 2.856133, 6.047796], [2.874267, 2.734432, 14.133629], [2.912734, 2.728239, 22.212263], [-0.001812, -0.030733, 0.014684], [0.004665, 5.54876, 8.086519], [-0.010758, 5.525956, 16.17524], [2.788165, 2.76526, 8.086519], [2.760876, 2.738196, 16.159698], [0.004257, 5.461106, 4.046298], [0.006998, 5.53964, 12.129778], [-0.077366, 5.523828, 20.223383], [2.822114, 2.658935, 4.030707], [2.790498, 2.75614, 12.129778], [2.667129, 2.725869, 20.238995], [2.777137, 5.327321, 2.060545], [2.780936, 5.530532, 10.175472], [2.656292, 5.445642, 18.261426], [0.11546, 2.625773, 2.07823], [0.035021, 2.759305, 10.174379], [-0.220847, 2.747222, 18.254685], [2.792484, -0.186752, 5.996117], [2.80006, 5.548748, 14.084085], [5.617767, 2.644565, 5.998485], [5.545974, 2.752975, 14.085177], [5.39999, 2.750054, 22.183183], [1.229403, 1.614991, 24.258252], [1.188527, 1.638951, 32.196997], [1.190264, 1.636247, 40.1621], [3.910756, 1.133021, 24.264298], [3.89066, 1.125599, 32.196382], [3.890455, 1.124437, 40.160884], [3.888439, 1.152067, 48.054147], [1.71834, 4.343239, 24.228559], [1.701886, 4.341116, 32.196422], [1.700457, 4.337274, 40.150695], [4.408456, 3.835421, 24.288831], [4.404019, 3.827765, 32.195807], [4.402875, 3.826356, 40.151182], [4.365092, 3.851847, 48.080057], [0.04166, 5.536802, 26.288118], [0.012272, 5.516419, 34.250075], [0.029019, 5.510038, 42.207489], [2.782952, 2.754616, 26.246804], [2.796725, 2.733698, 34.207086], [2.813162, 2.739642, 42.162196], [1.493389, 1.290312, 28.225924], [1.479182, 1.268263, 36.179207], [1.50772, 1.267169, 44.118512], [4.263062, 1.447063, 28.208106], [4.261353, 1.416304, 36.17984], [4.283788, 1.412592, 44.132344], [1.325323, 4.068096, 28.229777], [1.331148, 4.050426, 36.179744], [1.34913, 4.03807, 44.126609], [4.115962, 4.228389, 28.212436], [4.113319, 4.198467, 36.180378], [4.132428, 4.201914, 44.141418], [0.00846, 5.519176, 22.168619], [0.010226, 5.54177, 30.144794], [0.013228, 5.517311, 38.109509], [0.048562, 5.5234, 46.058836], [2.804384, 2.745379, 30.190979], [2.795775, 2.733032, 38.152498], [2.789415, 2.731312, 46.101987], [0.007657, 5.511499, 24.222953], [0.012773, 5.516858, 32.196402], [0.006925, 5.514535, 40.161375], [2.77093, 2.731706, 24.264261], [2.796273, 2.733358, 32.196402], [2.790558, 2.733122, 40.149015], [2.784159, 2.738906, -0.061732], [0.003337, 5.444948, 28.210932], [0.01275, 5.516865, 36.179792], [-0.062293, 5.506188, 44.142856], [2.79177, 2.665406, 28.22545], [2.79625, 2.733365, 36.179792], [2.720302, 2.713112, 44.114676], [2.79248, 5.491683, 26.287569], [2.796278, 5.516831, 34.256602], [2.767389, 5.50769, 42.209409], [0.005357, 2.700059, 26.296811], [0.012632, 2.733425, 34.256611], [-0.021566, 2.726759, 42.20966], [2.748327, 5.526925, 22.161041], [2.794576, 5.491637, 30.140894], [2.796223, 5.516899, 38.102983], [2.766883, 5.490811, 46.04702], [0.009306, 2.707086, 30.142088], [0.012869, 2.733305, 38.102973], [-0.021869, 2.719143, 46.052731]]}}, "run_times": ["r²SCAN relaxation of a strained layer in the DFT code, 4 runs (20 atoms): 60 to 112 s each on 16 vCPUs (AMD EPYC, Intel Xeon).", "r²SCAN bands and permittivity of a strained layer in the DFT code, 2 runs (20 atoms): 210 to 394 s each on 16 vCPUs (Intel Xeon).", "r²SCAN, HSE06, dielectric-dependent hybrid and spin–orbit levels of a strained layer in the DFT code, 2 runs (20 atoms): 132 to 247 s each on 16 vCPUs (AMD EPYC, Intel Xeon).", "r²SCAN relaxation of the superlattice (120 atoms): 520 s on 16 vCPUs (Intel Xeon)."]}